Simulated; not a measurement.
{"material": "amorphous Sb₄₈Ge₁₃Ga₈Te₃₁", "family": "selector and phase-change alloys", "design": {"base": "Sb", "second": "Te", "second_percent": 31, "third": "Ge", "third_percent": 13, "fourth": "Ga", "fourth_percent": 8}, "nominal_atomic_percent": {"Ga": 8.0, "Ge": 13.0, "Sb": 48.0, "Te": 31.0}, "method": "One cell of this glass, which learned potentials quenched from the melt and DFT then relaxed. One cell's values scatter about the glass's. The melts were cooled under a load, which was chosen to bring six trial glasses near their measured densities. So fast a quench leaves more disorder than a real glass has, and the composition may really crystallise or unmix. VASP then calculated the cells in r²SCAN+rVV10 at one k-point, without spin. A cell counts as relaxed if no force is over 0.15 eV/Å. A learned potential proposes how the ions follow a strain or a field, and directions in which it slides are pinned. That can leave one cell's modulus a fifth too high. The moduli are Voigt's averages, an upper bound. Neighbours are counted within 0.4 Å of the sum of their covalent radii but not across four-membered rings, and their means are over the atoms. The mean bond length averages each kind of bond's median. The formation energy is from the elements' crystals and molecules, whose runs had their own cutoff and k-meshes, with no correction. The electrons' responses are plain r²SCAN's. The spectrum is of independent electrons on a finer mesh, with the empty bands raised by HSE06's shift. Tauc's line is fitted where α is 100,000 to 400,000 per cm. The index is at 1550 nm, from that spectrum alone. The index leaves out the defects' absorption, below the Tauc gap or under 0.25 eV in r²SCAN. A nearly gapless cell's index can be a fifth from the others'.", "check_against_measurements": {"summary": "Against measurements on chalcogenide films and glasses, this method's mean error, and its root-mean-square error in a change, were: density 3% low and 4% (32 cases, and 1 with no value); Young's modulus 14% low and 20% (32 cases); index 7% high and 11% (18 cases); dielectric constant κ 4% high and 24% (8 cases, and 2 with no value); Tauc gap 22% low and 29% (27 cases). Over amorphous materials of all sorts, they were 1% high and 2% for 50 bond lengths, and 1% high and 13% for 53 coordination numbers. Between like materials the Tauc gap did no better than predicting no change. There were too few cases to judge dielectric constant κ. No formation energy or thermal conductivity was compared.", "properties": {"density": {"bar": "met", "least_change_taken_as_resolved": "10%"}, "Young's modulus": {"bar": "missed, with an error in a change of 20%, against a bar of 13% and 44% for predicting no change", "least_change_taken_as_resolved": "22%"}, "refractive index": {"bar": "missed, with an error in a change of 11%, against a bar of 3.5% and 22% for predicting no change", "least_change_taken_as_resolved": "13%"}, "mean bond length": {"bar": "missed, with an error in a change of 2.7% among films, against a bar of 2% and 22% for predicting no change", "least_change_taken_as_resolved": "4%"}, "mean coordination number": {"bar": "missed, with an error in a change of 13% (15% among films), against a bar of 10% and 69% for predicting no change", "least_change_taken_as_resolved": "17%"}}, "failed": {"Tauc gap, between like materials": "an error in a change of 29%, against a bar of 9% and 24% for predicting no change"}}, "atoms_in_the_cell": {"Ga": 8, "Ge": 13, "Sb": 48, "Te": 31}, "density_g_per_cm3": 5.837, "youngs_modulus_gpa": 29.482, "mean_coordination": 3.1, "mean_bond_length_angstrom": 2.788, "formation_energy_ev_per_atom": 0.034, "bulk_modulus_gpa": 20.353, "shear_modulus_gpa": 11.712, "failures": [], "structure_from_the_learned_potential": {"cubic_cell_side_angstrom": 14.633, "positions_angstrom": {"Ga": [[13.915, 5.257, 13.627], [10.266, 5.006, 11.201], [14.316, 5.023, 3.008], [5.658, 9.585, 12.291], [8.006, 1.573, 3.101], [1.903, 1.883, 10.249], [9.349, 9.213, 13.314], [9.764, 2.626, 6.213]], "Ge": [[4.673, 12.691, 7.089], [0.622, 7.314, 8.129], [13.041, 9.649, 0.021], [4.074, 11.612, 9.252], [2.413, 2.877, 12.437], [3.862, 13.325, 11.018], [12.843, 10.384, 7.303], [4.509, 2.011, 1.207], [3.649, 1.205, 13.667], [0.528, 3.237, 8.77], [1.123, 6.053, 6.085], [7.763, 2.907, 13.527], [3.903, 12.185, 13.216]], "Sb": [[0.865, 5.578, 10.109], [0.442, 13.708, 7.968], [11.408, 11.366, 1.295], [7.108, 9.276, 5.827], [13.789, 9.396, 10.644], [13.078, 1.784, 7.947], [4.33, 4.121, 7.756], [4.297, 4.728, 12.392], [3.716, 6.006, 9.898], [0.775, 3.277, 14.469], [5.593, 8.338, 8.081], [13.275, 1.697, 13.38], [10.028, 13.731, 8.897], [7.172, 14.217, 0.179], [6.376, 3.082, 11.244], [11.193, 2.788, 0.404], [7.487, 5.042, 4.625], [1.719, 9.611, 8.998], [5.08, 6.842, 0.446], [7.246, 3.12, 6.806], [12.018, 0.641, 3.253], [13.337, 6.3, 5.113], [2.405, 13.705, 0.155], [2.23, 5.349, 2.162], [5.185, 10.803, 2.231], [6.323, 11.468, 14.217], [9.143, 13.897, 2.309], [1.251, 1.25, 2.485], [5.676, 0.388, 12.161], [12.652, 7.895, 8.282], [11.534, 1.14, 10.332], [1.631, 13.398, 4.042], [1.837, 3.53, 6.475], [6.103, 1.249, 4.997], [3.2, 9.085, 0.713], [3.019, 9.784, 12.584], [7.145, 13.597, 6.427], [11.426, 12.684, 13.289], [3.374, 3.01, 3.403], [0.392, 8.092, 1.072], [6.795, 3.254, 1.35], [14.394, 8.938, 4.206], [10.995, 11.299, 5.589], [0.72, 10.921, 6.594], [2.897, 0.061, 6.649], [9.492, 3.057, 9.599], [7.652, 6.23, 8.579], [2.667, 7.313, 4.314]], "Te": [[1.27, 13.996, 10.834], [9.379, 11.397, 11.849], [0.852, 7.183, 12.978], [12.647, 11.729, 9.525], [4.316, 10.672, 5.508], [11.543, 9.157, 3.842], [9.626, 7.388, 10.227], [6.251, 8.155, 2.621], [4.919, 6.373, 5.823], [14.098, 11.476, 13.103], [7.604, 12.073, 3.763], [13.602, 13.439, 4.999], [6.438, 10.592, 9.956], [4.542, 14.087, 2.103], [9.51, 4.869, 13.775], [13.393, 14.368, 0.941], [14.032, 2.576, 4.183], [12.441, 5.465, 1.174], [11.711, 8.106, 12.938], [1.069, 11.323, 2.232], [10.429, 0.094, 6.22], [7.442, 0.114, 9.11], [12.811, 4.364, 11.436], [11.36, 4.181, 7.647], [4.169, 1.384, 8.932], [9.905, 3.427, 3.711], [9.071, 9.856, 1.175], [9.399, 0.819, 13.26], [7.125, 7.509, 12.928], [9.024, 10.518, 7.509], [9.069, 6.833, 6.173]]}}, "structure_relaxed_by_dft": {"cubic_cell_side_angstrom": 14.759, "positions_angstrom": {"Ga": [[14.035, 5.314, 13.744], [10.396, 5.011, 11.274], [14.453, 5.105, 3.068], [5.629, 9.601, 12.347], [8.034, 1.523, 3.067], [1.932, 1.967, 10.316], [9.475, 9.307, 13.381], [9.845, 2.62, 6.215]], "Ge": [[4.593, 12.861, 7.142], [0.877, 7.488, 8.303], [13.225, 9.815, 0.098], [4.074, 11.744, 9.307], [2.453, 2.95, 12.513], [3.831, 13.439, 11.159], [12.917, 10.466, 7.418], [4.538, 2.096, 1.153], [3.633, 1.223, 13.757], [0.514, 3.295, 8.831], [1.261, 6.187, 6.205], [7.829, 2.913, 13.638], [3.875, 12.265, 13.359]], "Sb": [[0.96, 5.64, 10.261], [0.39, 13.836, 8.143], [11.456, 11.463, 1.374], [7.208, 9.278, 5.823], [13.891, 9.442, 10.845], [13.27, 1.719, 7.931], [4.391, 4.227, 7.995], [4.382, 4.776, 12.527], [3.774, 6.19, 10.092], [0.836, 3.368, 14.564], [5.67, 8.29, 8.066], [13.429, 1.795, 13.475], [10.201, 13.842, 8.856], [7.189, 14.276, 0.13], [6.416, 3.092, 11.361], [11.302, 2.836, 0.363], [7.555, 5.004, 4.613], [1.674, 10.028, 9.071], [5.124, 6.886, 0.479], [7.304, 3.091, 6.813], [12.215, 0.708, 3.336], [13.56, 6.343, 5.254], [2.402, 13.83, 0.214], [2.268, 5.413, 2.262], [5.209, 10.942, 2.26], [6.32, 11.554, 14.318], [9.11, 13.916, 2.225], [1.283, 1.307, 2.426], [5.662, 0.394, 12.249], [12.993, 7.979, 8.458], [11.704, 1.091, 10.316], [1.637, 13.617, 4.061], [1.966, 3.659, 6.615], [6.141, 1.225, 5.012], [3.223, 9.17, 0.682], [3.001, 9.835, 12.684], [7.128, 13.705, 6.528], [11.446, 12.82, 13.498], [3.419, 3.018, 3.442], [0.474, 8.142, 1.057], [6.854, 3.274, 1.318], [14.427, 8.949, 4.311], [11.024, 11.288, 5.637], [0.62, 10.997, 6.518], [2.743, 0.09, 6.765], [9.645, 3.054, 9.637], [7.769, 6.237, 8.662], [2.778, 7.409, 4.359]], "Te": [[1.249, 14.203, 10.947], [9.404, 11.536, 11.99], [0.931, 7.202, 13.15], [12.576, 11.667, 9.73], [4.319, 10.71, 5.662], [11.599, 9.165, 3.842], [9.718, 7.41, 10.301], [6.302, 8.247, 2.636], [4.938, 6.275, 5.807], [14.137, 11.721, 13.275], [7.587, 12.115, 3.758], [13.7, 13.542, 4.918], [6.388, 10.577, 9.981], [4.604, 14.276, 2.056], [9.613, 4.884, 13.866], [13.461, 14.574, 0.919], [14.211, 2.617, 4.219], [12.569, 5.501, 1.201], [11.909, 8.254, 13.066], [1.301, 11.496, 2.236], [10.471, 0.06, 6.202], [7.517, 14.677, 9.234], [12.951, 4.422, 11.53], [11.412, 4.203, 7.67], [4.174, 1.374, 9.006], [9.959, 3.385, 3.689], [9.149, 9.931, 1.129], [9.502, 0.879, 13.365], [7.144, 7.58, 13.088], [9.072, 10.51, 7.545], [9.119, 6.798, 6.195]]}}, "run_times": ["melt and quench on a learned NEP in LAMMPS, and an anneal on PET-MAD-S 1.6, 6 runs (100 atoms): 1,151 to 1,343 s each on 4 vCPUs (AMD EPYC).", "r²SCAN+rVV10 relaxation in VASP, 6 runs (100 atoms): 740 to 1,686 s each on 16 vCPUs (AMD EPYC, Intel Xeon).", "r²SCAN response to a field in VASP, with no result, 3 runs: 130 to 15,868 s each on 16 vCPUs (AMD EPYC).", "r²SCAN+rVV10 elastic constants in VASP, 6 runs (100 atoms): 617 to 1,527 s each on 16 vCPUs (AMD EPYC, Intel Xeon).", "HSE06 levels in VASP, 4 runs (100 atoms): 177 to 391 s each on 16 vCPUs (AMD EPYC).", "r²SCAN optical spectrum in VASP, 4 runs (100 atoms): 406 to 779 s each on 16 vCPUs (AMD EPYC, Intel Xeon).", "r²SCAN response to a field in VASP (100 atoms): 6,079 s on 16 vCPUs (AMD EPYC).", "r²SCAN+rVV10 force constants in VASP (100 atoms): 907 s on 16 vCPUs (AMD EPYC)."]}